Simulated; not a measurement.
{"formula": "Co2TaGa", "space_group": "P6_3/mmc", "property": "Bader charges", "method": {"name": "r²SCAN, with Bader's analysis of the density", "program": "our DFT code", "known_error": "In our tests on over 100 crystals, our DFT code's and VASP's mean charges of an element differed by 0.01 e in the median, and by about 0.3 e at most, in perchlorates, where our DFT code's match a calculation with all the electrons."}, "notes": ["A Bader charge is not an oxidation state: in a salt it's usually smaller, and in an alloy it also counts how the atoms share the space.", "Our own script averages the atoms' charges, and gives any maximum of the density on a bond between two like atoms of a non-metal or metalloid to those atoms.", "Electrons between the atoms, as in an electride, count as an atom's unless the density has a maximum there.", "The values leave out spin–orbit coupling.", "The remaining notes are on the crystal's structure and ground state.", "r²SCAN puts the magnetic metals Cr, Fe and Co too low in energy beside many of their compounds, so one that has been made can seem unstable, most of all where that element is among its competing phases.", "r²SCAN can give a metal moments that are too large, or that the real one lacks, and can choose the wrong order."], "caution": "The crystal's structure or ground state is in some doubt; see the notes after the results.", "values": {"mean_charges_e": {"Co": -0.67, "Ta": 1.27, "Ga": 0.06}, "mean_basin_volumes_Å3": {"Co": 13.2, "Ta": 14.2, "Ga": 13.4}}, "structure": {"cell": {"a": 4.033, "c": 7.662}, "sites": [["Co", "4f", "1/3", "2/3", 0.5974], ["Ta", "2c", "1/3", "2/3", 0.25], ["Ga", "2a", 0, 0, 0]], "relaxed_in": "r²SCAN", "starting_structure": "a calculated one from the Open Quantum Materials Database"}, "ground_state": {"method": "r²SCAN", "program": "our DFT code", "energy_above_hull_meV_per_atom": 137, "magnetic_order": "antiferromagnetic"}, "notes_on_the_results": {"notes": ["The remaining notes are on the crystal's structure and ground state.", "The crystal lies 137 meV per atom above another structure of this formula, a measured one (COD 1524886) in space group Fm-3m.", "In its magnetic order, a distortion strains the crystal by up to 0.6%, which is averaged out in the structure that is given."]}, "run_times": {"this_property": ["Our DFT code, r²SCAN single point with Bader charges (16 atoms, 450 k-points, spin-polarised): 57 s on 16 vCPUs (Intel Xeon)."]}}